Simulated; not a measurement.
{"step": "CH2CHC(O)CHCHCHCH* → CH2CHC(O)CHCHCHC* + H*", "face": "Ni(111)", "about": "Part of a network of reactions for the thermal atomic layer deposition of Ni on itself. The slab was cut from the crystal at rev-vdW-DF2's lattice (a = 3.497 Å), and is 6.1 Å thick, with its lowest 50% of atoms held. It's a magnet in rev-vdW-DF2, with up to 0.7 μB on an atom, and the learned potentials that proposed its structures take no spin. In rev-vdW-DF2's tests of this slab with Cl, CO and an adatom, a finer k-mesh than the energies' moved an energy of adsorption by up to 0.01 eV (0.8%), a wider cell (where the site was the same) by 0.007 eV (0.4%), and more held layers by 0.01 eV (0.6%), where the percentages are of those energies' mean size. r²SCAN+rVV10 makes the clean slab a stronger magnet than rev-vdW-DF2 does (0.81 μB an atom against 0.65), and can stand apart on it: counted from CH₄ and H₂, it puts a C atom 0.48 eV higher, against at most 0.13 on the pure metals without spin.", "method": "Plane-wave PAW DFT in our DFT code. rev-vdW-DF2 made the structures and vibrations, from starts that learned potentials proposed, and r²SCAN+rVV10, optB88-vdW and RPBE are single points on those structures. optB88-vdW is close kin to rev-vdW-DF2, so their agreement shows little, and RPBE has no dispersion, so it binds large fragments too weakly. A star marks what is adsorbed. Each fragment is alone in its cell on a clean face, where a film that grows is crowded and rough. Energies are electronic, with no zero-point energy unless they say so. The slab is Ni64, with its lowest 32 atoms held, in a cell of 0.85 nm² by 22.5 Å, with a dipole correction. Its k-mesh is 2×2 shifted for structures and 3×3 shifted for energies, which are extrapolated from a Gaussian smearing of 0.2 eV. Each energy had a search for lower electronic states. rev-vdW-DF2's also tested for a magnet, and the other methods have spin only where it found one. Wavenumbers are with the slab held still, so by the reduced mass the stretch of a bond to one of its atoms is too low, by up to about half where that atom is much the lighter. Reactants and products are each at their lowest found, and apart, from runs that aren't among those timed here. Atoms count as bonded within 1.22 times the sum of their covalent radii plus 0.1 Å, and hollows of different stacking aren't told apart.", "search": "The learned potential PET-MAD began 18 scans and 40 guesses with the bonds half made, and refined the lowest, which it also tried at 24 other places. Another learned potential climbed from 32 copies of the lowest tops. DFT tried 2 of the lowest paths, and a lower one may exist. Moves between sites and conformers are taken to be faster than the step. One calculator jumped between all these structures, which is the likely cause of any warning on its trajectory's energy.", "known_errors": ["Against 15 barriers of small molecules on Ru, Rh, Ir and NiAl, derived from measurements (three are those of functionals that match molecular beams, one of them RPBE), the mean absolute error was 0.41 eV (46% of the mean size) in rev-vdW-DF2, 0.50 (55%) in r²SCAN+rVV10, 0.35 (39%) in optB88-vdW and 0.16 (18%) in RPBE. On average rev-vdW-DF2 put the 7 from the gas 0.56 eV (77%) too low, the 5 splittings on the surface 0.29 eV (31%) too low and the 3 recombinations 0.28 eV (22%) too high. In rev-vdW-DF2, 29 differences between them of over 0.2 eV (0.87 on average) were 58% off, and 86% had the right sign. So rev-vdW-DF2 missed our pass mark (0.2 eV and 25%, with differences under 50% off and 85% right in sign). RPBE met it. Trends between faces are barely tested. No measured case had a halogen, a precursor or a large ligand, or was on Mo or a silicide.", "A random 162 steps were searched again on PET-MAD alone, about three times as hard and from another seed. In rev-vdW-DF2 its top was over 0.1 eV lower (about 14% of a typical barrier) in 24, and that much higher in 11. Only 10 of the lower ones were converged saddles that lead to the products, and those were at most 0.5 eV lower.", "As a test of the program alone, VASP made r²SCAN+rVV10 single points on the same structures for 1099 steps of smaller fragments without spin. Its barriers differed from our DFT code's by a mean 0.004 eV (0.6% of their mean size), and by at most 0.03."], "outcome": "The top is a saddle that was converged on DFT's forces, with a negative curvature along its mode. DFT relaxations from its two sides gave the structures before and after it. Those could stop at 0.05 eV/Å, so either may be a shelf and no true minimum.", "top_above_the_reactants_eV": {"rev-vdW-DF2": 0.57, "r²SCAN+rVV10": 0.55, "optB88-vdW": 0.63, "RPBE": 0.65, "range": "0.10 eV, 17% of their mean size (0.08 eV without RPBE)"}, "reaction_energy_eV": {"rev-vdW-DF2": -0.05, "r²SCAN+rVV10": -0.02, "optB88-vdW": 0.01, "RPBE": 0.03, "range": "0.08 eV, of values near zero (0.06 eV without RPBE)", "signs": "too near zero to tell"}, "rates": {"about": "By transition-state theory, at kT/h over the highest in free energy of the top and the two sides, with no tunnelling, diffusion or count of equivalent paths. Where two fragments meet, a constant is per site, and is to be multiplied by both coverages. The adsorbate's atoms vibrate harmonically on a rigid slab, with imaginary modes and those under 50 cm⁻¹ raised to that, which understates the entropy of what is loosely bound.", "°C": [200, 300, 400], "forward": {"rev-vdW-DF2_zero_point_change_to_the_top_eV": -0.14, "rev-vdW-DF2_prefactor_over_the_top_at_300_°C_per_s": "9.3e+12", "log10_rate_constant_per_s": {"rev-vdW-DF2": [8.4, 9.2, 9.9], "r²SCAN+rVV10": [8.6, 9.4, 10.0], "optB88-vdW": [7.7, 8.7, 9.4], "RPBE": [7.5, 8.5, 9.2], "range": [1.1, 0.9, 0.8], "range_without_RPBE": [0.9, 0.7, 0.6]}}, "backward": {"rev-vdW-DF2_zero_point_change_to_the_top_eV": -0.04, "rev-vdW-DF2_prefactor_over_the_top_at_300_°C_per_s": "1.5e+13", "log10_rate_constant_per_s": {"rev-vdW-DF2": [7.0, 8.1, 8.9], "r²SCAN+rVV10": [7.4, 8.5, 9.3], "optB88-vdW": [6.9, 8.1, 8.9], "RPBE": [6.9, 8.1, 8.9], "range": [0.5, 0.4, 0.4], "range_without_RPBE": [0.5, 0.4, 0.4]}}}, "in_rev-vdW-DF2": {"apart": {"CH2CHC(O)CHCHCHCH*": "C to 3 Ni; C to 1 Ni (×6); O to 1 Ni", "CH2CHC(O)CHCHCHC*": "C to 3 Ni; C to 1 Ni (×5); O to 1 Ni; C to 2 Ni", "H*": "H to 3 Ni"}, "along_the_path": {"before": {"eV_against_the_top_on_the_structures_mesh": -0.57, "parting_C1–H2_Å": 1.13, "bonded": "C to 3 Ni; C to 1 Ni (×5); O to 1 Ni; C to 2 Ni"}, "top": {"eV_against_the_top_on_the_structures_mesh": 0.0, "parting_C1–H2_Å": 1.77, "bonded": "C to 3 Ni; H to 1 Ni; C to 1 Ni (×5); O to 1 Ni; C to 2 Ni"}, "after": {"eV_against_the_top_on_the_structures_mesh": -0.62, "parting_C1–H2_Å": 3.0, "bonded": "C to 3 Ni; H to 3 Ni; C to 1 Ni (×5); O to 1 Ni; C to 2 Ni"}}, "at_the_top": {"bonds_to_the_slab_Å": {"C1–Ni(s)": [1.84, 1.84, 1.94], "H2–Ni(s)": [1.49], "C3–Ni(s)": [2.08], "C5–Ni(s)": [2.23], "C7–Ni(s)": [2.02], "C9–Ni(s)": [2.25], "O10–Ni(s)": [1.93], "C11–Ni(s)": [2.02], "C13–Ni(s)": [2.11, 2.24]}, "own_bonds_Å": {"C1–C3": 1.41, "C3–C5": 1.46, "C5–C7": 1.42, "C7–C9": 1.46, "C9–O10": 1.31, "C9–C11": 1.45, "C11–C13": 1.45}, "bader_charge_e": -1.16, "bader_charges_e": {"C1": -0.4, "C3": -0.07, "C5": -0.09, "C7": -0.11, "C9": 0.65, "O10": -1.08, "C11": -0.11, "C13": -0.22}, "work_function_eV": {"clean": 5.33, "with_it": 4.42}, "d_band_centre_of_the_bonded_atoms_when_clean_eV": -1.46, "moment_of_the_cell_μB": {"clean": 41.45, "with_it": 38.9}, "largest_move_of_a_slab_atom_Å": 0.15, "wavenumbers_cm-1": "707i 80 125 155 235 272 287 313 316 331 378 416 430 439 464 501 512 610 633 700 781 794 814 862 881 942 989 1020 1087 1120 1163 1197 1242 1303 1328 1357 1385 1425 1862 2788 2995 3004 3020 3024 3038", "structure_Å": "C1 0.00 0.00 1.22; H2 -1.43 0.97 1.62; C3 1.06 0.39 2.07; H4 0.98 1.25 2.74; C5 2.31 -0.36 2.08; H6 3.20 0.20 2.39; C7 2.43 -1.78 2.07; H8 1.58 -2.41 2.33; C9 3.77 -2.38 2.02; O10 4.82 -1.59 1.97; C11 3.92 -3.82 2.05; H12 3.11 -4.42 2.46; C13 5.22 -4.41 1.82; H14 6.08 -3.73 2.03; H15 5.39 -5.39 2.29; Ni(s) -0.04 -1.39 0.01; Ni(s) -1.26 0.80 0.15; Ni(s) 1.30 0.85 0.05; Ni(s) 2.46 -1.35 0.09; Ni(s) 3.68 -3.51 0.07; Ni(s) 5.01 -1.32 0.07; Ni(s) 4.98 -5.57 0.07; Ni(s) 6.25 -3.53 0.04"}}, "run_times": ["a search for a fragment's poses with the learned potential PET-MAD (79 atoms): 762 s on 16 vCPUs (AMD EPYC).", "a search for a step's saddles with the learned potential PET-MAD (79 atoms): 639 s on 16 vCPUs (Intel Xeon).", "rev-vdW-DF2 search for a saddle and its ends in our DFT code, with the learned potential PET-MAD choosing the steps (79 atoms): 947 s on 16 vCPUs (AMD EPYC).", "rev-vdW-DF2 relaxation of a slab in our DFT code (64 atoms): 78 s on 16 vCPUs (AMD EPYC).", "rev-vdW-DF2 single point on a slab in our DFT code, with a search for lower electronic states, 3 runs (64 to 79 atoms): 145 to 481 s each on 16 vCPUs (AMD EPYC, Intel Xeon).", "r²SCAN+rVV10 single point on a slab in our DFT code, with a search for lower electronic states, 2 runs (64 to 79 atoms): 451 to 550 s each on 16 vCPUs (AMD EPYC, Intel Xeon).", "optB88-vdW single point on a slab in our DFT code, with a search for lower electronic states, 2 runs (64 to 79 atoms): 158 to 162 s each on 16 vCPUs (AMD EPYC).", "RPBE single point on a slab in our DFT code, with a search for lower electronic states, 2 runs (64 to 79 atoms): 204 to 316 s each on 16 vCPUs (AMD EPYC, Intel Xeon).", "searches for saddles and their ends with a learned potential, and not DFT (79 atoms): 17 s on one shared H100.", "rev-vdW-DF2 force constants of an adsorbate by finite differences in our DFT code, 3 runs (79 atoms): 516 to 847 s each on 16 vCPUs (AMD EPYC)."]}